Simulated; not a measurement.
{"formula": "Ba3Pd3Zn", "space_group": "C2/m", "property": "orbital make-up of the electronic states", "method": {"name": "r²SCAN, with Löwdin's projections of the states", "program": "our DFT code", "known_error": "In our tests on 61 crystals, our DFT code and VASP agreed within 0.05 eV on a centre and 1 point on a share nine times in ten, but another choice of orbitals often changes a share by 10 to 60% of itself, and typically moves a centre by 0.1 eV, or by 0.3 for an early metal's d and 0.7 for a metal's p."}, "notes": ["Our DFT code projects the states on free atoms' orbitals, made orthogonal by Löwdin's method, and our own script averages over energy, so counts and shares are approximate.", "A shell's centre is the mean energy of the middle 80% of its filled states, over all its element's atoms, and its marks are the means around their 10% and 90% points. Its count includes its share of the bonds, so a formally empty shell has one too.", "In our tests against measurement (in arXiv:1505.05245 and arXiv:2007.11150), r²SCAN put the d states of Zn and Cd 1.6 to 3.2 eV too high.", "Energies are from the Fermi level, and states are counted down to −12 eV, or −17 for Ba 5p and Zn 3d. A shell may have gaps between its marks, so its centre is a mean and needn't be a level. Weight in a distant band can pull a mark far out, and the centre too.", "Densities of states are of both spins, and are converged to about 5%, except beside narrow peaks and in dips. Those at the Fermi level are averaged over about 0.1 eV, so beside a steep edge they take in its tail.", "The empty d shell of Ba is projected on for the shares, and not for the counts.", "The d shell of Ba is wide enough to take in part of the neighbours' states, so its weight at the Fermi level can be too high.", "These states are calculated without spin–orbit coupling, which would split Ba 5p."], "caution": "Some of these results are doubtful; see the notes after them.", "values": {"filled_shells": {"Ba 5p": {"electrons_per_atom": 6.0, "centre_eV": -13.97, "lower_mark_eV": -14.4, "upper_mark_eV": -13.6}, "Pd 4d": {"electrons_per_atom": 9.7, "centre_eV": -2.67, "lower_mark_eV": -3.3, "upper_mark_eV": -1.9}, "Zn 3d": {"electrons_per_atom": 10.0, "centre_eV": -7.29, "lower_mark_eV": -7.4, "upper_mark_eV": -7.2}}, "states_at_the_fermi_level_per_eV_per_atom": 0.36, "mean_states_per_eV_per_atom_in_ranges_from_the_fermi_level": {"−1.5 to 0 eV": 0.42, "−0.3 to 0 eV": 0.34, "0 to 0.3 eV": 0.4, "0 to 1.5 eV": 0.7}, "shares_at_the_fermi_level_percent": {"Ba 5d": 49, "Pd 4d": 10, "the rest": 41}, "states_at_the_fermi_level_per_eV_per_atom_of_its_element": {"Ba 5d": 0.41, "Pd 4d": 0.08, "Zn 3d": 0.004}}, "structure": {"cell": {"a": 11.821, "b": 4.541, "c": 15.832, "beta": 111.55}, "sites": [["Ba", "4i", 0.0283, 0, 0.3847], ["Ba", "4i", 0.0985, 0, 0.9228], ["Ba", "4i", 0.2467, 0, 0.2352], ["Pd", "4i", 0.3594, 0, 0.4597], ["Pd", "4i", 0.3918, 0, 0.9203], ["Pd", "4i", 0.4369, 0, 0.7545], ["Zn", "4i", 0.2572, 0, 0.589]], "relaxed_in": "r²SCAN", "starting_structure": "a calculated one from the Alexandria database"}, "ground_state": {"method": "r²SCAN", "program": "our DFT code", "energy_above_hull_meV_per_atom": 21, "magnetic_order": "none"}, "notes_on_the_results": {"notes": ["Within 1.5 eV of the Fermi level the density of states, per eV and atom and averaged over about 0.1 eV, is highest (0.92) at the upper end of that range. Within 1.5 eV of the Fermi level it is lowest (0.29) at −0.55 eV.", "The rest of the states lies in shells that aren't named, such as most elements' outer s, or in no orbital, as between the atoms. At the Fermi level it is so large that the named shells are a poor description. Most metals' empty p shells aren't projected on, so their neighbours' counts and shares take in part of that weight."]}, "run_times": {"this_property": ["Our DFT code, r²SCAN single point with density of states, 2 runs (14 atoms, 9×9×9 k-mesh, 16×16×16 k-mesh for the density of states): 7.1 to 8.2 min each on 16 vCPUs.", "Of these, the runs added for the analysis of the shells (methods run: r²SCAN) used 2.2 vCPU-hours.", "Of these, the runs added for the analysis of the Fermi level (methods run: r²SCAN) used 1.9 vCPU-hours.", "A calculation may also rest on runs that weren't added for it."]}}